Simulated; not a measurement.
{"material": "amorphous Si₅₈C₁₉H₁₆O₇ at 2.481 g/cm³", "nominal_atomic_percent": {"C": 19.0, "H": 16.0, "O": 7.0, "Si": 58.0}, "how_its_cells_were_made": "Learned potentials (NEPs) cooled 6 melts of about 114 atoms (starting temperature 3300 to 3500 K) at 7.2 to 29 K/ps, at the stated density. Of several coolings of each, the amorphous one of lowest energy was annealed by the learned potential PET-MAD. The amorphous ones were 2 from NEP89 and 2 from the NEP fitted to PBEsol. VASP, in r²SCAN+rVV10 without spin, then relaxed each glass's atoms at 0 K. Springs hindered gas molecules from forming while it was hot, and O from bonding to C or H. The density is an input. So fast a quench leaves far more dangling bonds than a real film has, and the composition may really crystallise or unmix.", "cell": "Number 1 of 4. One cell's values scatter about the glass's.", "atoms_in_the_cell": {"C": 22, "H": 18, "O": 8, "Si": 66}, "structure": {"method": "A learned potential's quench, last relaxed in r²SCAN+rVV10 by our DFT code.", "cubic_cell_side_angstrom": 11.486, "positions_angstrom": {"C": [[4.97, 5.09, 4.15], [4.69, 6.77, 7.07], [7.45, 6.08, 8.7], [0.18, 7.53, 0.65], [4.65, 5.03, 1.19], [0.65, 3.36, 9.69], [3.43, 2.69, 8.2], [3.54, 0.18, 0.75], [3.22, 2.83, 2.89], [2.12, 5.92, 2.78], [5.91, 4.23, 6.84], [7.11, 4.19, 11.12], [10.43, 5.85, 3.08], [0.51, 3.49, 1.63], [9.28, 8.7, 2.31], [1.97, 5.49, 11.21], [4.97, 0.24, 7.03], [3.06, 2.86, 11.26], [5.7, 2.05, 1.45], [7.52, 4.77, 2.35], [4.76, 4.94, 9.57], [6.56, 2.34, 8.64]], "H": [[0.06, 5.31, 8.16], [8.94, 2.41, 9.98], [7.14, 10.36, 1.94], [0.7, 7.06, 7.34], [5.24, 8.64, 9.32], [6.98, 8.72, 8.56], [1.17, 1.28, 5.65], [1.48, 1.03, 1.72], [8.36, 8.04, 10.43], [10.55, 1.59, 8.43], [9.04, 0.55, 8.91], [11.31, 0.86, 10.64], [3.03, 4.75, 5.86], [0.77, 1.8, 3.77], [0.5, 9.99, 6.21], [6.74, 9.38, 11.32], [3.32, 7.22, 9.41], [0.22, 9.61, 10.24]], "O": [[6.24, 6.82, 11.2], [0.99, 3.5, 6.88], [9.13, 6.32, 0.52], [2.38, 5.31, 8.16], [0.67, 4.09, 4.37], [1.93, 8.77, 3.74], [9.53, 3.67, 0.57], [3.05, 7.2, 5.28]], "Si": [[5.9, 0.89, 2.89], [8.1, 7.82, 8.99], [7.9, 2.83, 4.93], [9.8, 9.06, 7.94], [9.86, 5.48, 6.13], [2.44, 10.3, 1.09], [7.73, 10.48, 11.18], [5.55, 7.96, 3.0], [9.65, 10.12, 1.04], [1.36, 3.72, 11.41], [8.41, 4.88, 0.71], [2.4, 9.34, 8.22], [0.2, 1.58, 9.39], [1.49, 2.25, 2.58], [6.56, 5.99, 3.52], [3.68, 4.72, 2.77], [10.21, 9.02, 3.97], [6.4, 5.56, 10.15], [6.27, 0.56, 8.17], [5.2, 6.89, 1.0], [6.42, 6.03, 7.11], [10.9, 4.79, 9.39], [3.46, 1.32, 6.89], [3.25, 1.68, 9.79], [1.81, 0.16, 8.17], [3.92, 2.0, 4.51], [6.18, 3.89, 1.28], [1.96, 10.36, 3.3], [4.15, 11.21, 3.83], [4.03, 5.8, 5.59], [10.23, 2.91, 1.85], [9.78, 0.6, 2.31], [5.66, 3.58, 5.07], [8.18, 10.81, 8.86], [6.51, 0.96, 0.06], [7.49, 2.58, 10.25], [3.76, 6.1, 8.56], [1.89, 6.76, 1.07], [3.46, 8.32, 0.45], [3.88, 8.4, 6.5], [11.04, 6.91, 4.6], [3.81, 1.92, 1.24], [0.54, 4.88, 2.91], [5.11, 10.36, 5.78], [10.08, 7.09, 1.64], [7.99, 0.72, 3.93], [4.03, 9.29, 9.89], [8.88, 4.94, 8.21], [11.24, 10.9, 7.2], [7.47, 9.13, 2.77], [1.81, 7.21, 4.11], [4.52, 11.46, 10.69], [11.16, 1.15, 5.63], [9.06, 4.33, 3.4], [1.87, 3.77, 8.22], [11.33, 3.57, 5.71], [5.07, 3.52, 8.36], [8.81, 8.73, 5.79], [3.69, 4.64, 11.1], [11.26, 11.14, 3.85], [7.51, 3.25, 7.25], [7.3, 10.17, 4.91], [0.5, 6.56, 10.48], [7.88, 6.55, 5.38], [0.49, 7.97, 8.5], [0.29, 9.42, 0.25]]}}, "density": {"method": "It's an input.", "g_per_cm3": 2.48}, "pressure": {"method": "The static pressure at that density, in r²SCAN+rVV10 by our DFT code.", "known_error": "It was within 1.5 GPa of VASP's in 19 films. It depends on the quench, and isn't a prediction of a deposited film's stress.", "gpa": 0.6}, "thermal_conductivity": {"method": "Calculated by the harmonic theory of Allen and Feldman, in r²SCAN+rVV10 without spin, by our plane-wave PAW DFT code. That relaxed the cell's atoms again at its volume, to 0.003 eV/Å, and found its force constants by perturbation theory, at 500 eV and the k-point (¼, ¼, ¼). They were interpolated to 4×4×4 wavevectors, with the long-ranged forces of the Born charges. A mode's diffusivity sums its couplings to the others by the heat flux, and we gave that sum's delta function a Gaussian's standard deviation of 1.3 meV, which is four spacings of the lower half of the modes. The modes have Bose–Einstein statistics, and the structure is frozen at every temperature. Anharmonicity, the long free paths of sound waves, any electrons' heat and a film's interfaces are left out.", "known_error": "It failed its check, and can read far too low. For 17 films of silicon nitride, silicon and carbon at room temperature, it gave a median 0.7 of the measured value, and 0.4 to 1.0 for eight in ten. It told them apart no better than one constant does. Hydrogenated silicon came out at a third of the measured value, and a bulk diamond-like carbon at under a tenth. Three carbon films read 0.8 to 1.5 at room temperature, and 0.4 to 0.9 at 100 K.", "cautions": ["Some of these results are doubtful; see the notes after them."], "at_300_k_w_per_m_k": 0.8, "along_x_y_and_z_at_300_k_w_per_m_k": [0.809, 0.798, 0.794], "by_temperature_w_per_m_k": {"100 K": 0.404, "150 K": 0.572, "200 K": 0.681, "250 K": 0.752, "300 K": 0.8, "400 K": 0.859, "500 K": 0.89, "600 K": 0.909}, "notes_on_the_results": {"cautions": ["In this cell, halving or doubling the Gaussian changes the value at 100 K by 16%."]}}, "dielectric_response": {"method": "Perturbation theory in r²SCAN+rVV10 by our DFT code, on a shifted 2×2×2 mesh, with the ions' part from the harmonic modes at Γ. One soft mode can dominate that part in a cell.", "known_error": "These weren't checked against measurements, and defect levels in a quenched cell's gap can inflate them. In 16 cells the electronic constant was a median 7% above that of a method in VASP, and the static one 11%.", "electronic_dielectric_constant": 11.4, "static_dielectric_constant": 15.7, "mean_born_charges_e": {"C": -2.97, "H": -0.65, "O": -2.73, "Si": 1.5}}, "notes_on_the_results": {"remarks": ["2 of the 6 melts ended with crystallites or stacked layers, and are left out."]}, "run_times": ["r²SCAN+rVV10 relaxation, perturbation theory with a field and Allen–Feldman sums in our DFT code (114 atoms): 980 s on 16 vCPUs (AMD EPYC)."]}